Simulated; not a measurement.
{"formula": "C12H22Co5O14", "space_group": "P-1", "property": "effective masses", "method": {"name": "r²SCAN+rVV10 without spin–orbit coupling or phonons, as the bare bands' conductivity masses, averaged over each edge's carriers at 300 K", "program": "The DFT code and BoltzTraP2 26.3.1", "known_error": "We have no test on magnets or on bands as narrow as its electrons' and holes', whose masses depend strongly on the functional, and whose real carriers often hop as small polarons."}, "notes": ["A carrier's mass is the harmonic mean over directions.", "The distance to the next band is the least at one k-point, among the states within 0.1 eV of the edge.", "A density-of-states mass is that of one band with both spins which would hold as many carriers.", "The moments are held in their order, which a real crystal may have lost at 300 K. Another order, even of nearly the same energy, can halve or double a heavy mass.", "Values are capped at 50 mₑ. A heavier mass is only rough, and the interpolation's noise can make it far too light.", "Coordinates of k are in the reciprocal axes of the conventional cell.", "The remaining notes are on the crystal's structure and ground state.", "Without a U, the gap in r²SCAN+rVV10 of a compound with moments on an open d shell can be several times too narrow.", "r²SCAN+rVV10 can choose the wrong magnetic order, or give one to a crystal that really has none."], "caution": "Some of these results are doubtful; see the notes after them.", "structure": {"cell": {"a": 6.285, "b": 6.94, "c": 11.312, "alpha": 80.33, "beta": 84.35, "gamma": 74}, "sites": [["Co", "1a", 0, 0, 0], ["Co", "2i", 0.2996, 0.5885, 0.087], ["Co", "2i", 0.3399, 0.2103, 0.9487], ["H", "2i", 0.0601, 0.5142, 0.718], ["H", "2i", 0.0584, 0.7291, 0.4483], ["H", "2i", 0.0462, 0.2259, 0.8146], ["H", "2i", 0.0926, 0.9392, 0.6052], ["H", "2i", 0.1565, 0.3103, 0.3551], ["H", "2i", 0.2845, 0.5388, 0.5056], ["H", "2i", 0.31, 0.7419, 0.6642], ["H", "2i", 0.2977, 0.5877, 0.8504], ["H", "2i", 0.2981, 0.9753, 0.409], ["H", "2i", 0.3729, 0.8638, 0.9017], ["H", "2i", 0.4746, 0.2187, 0.5417], ["C", "2i", 0.0102, 0.3223, 0.3062], ["C", "2i", 0.088, 0.2362, 0.1904], ["C", "2i", 0.1568, 0.7741, 0.617], ["C", "2i", 0.2111, 0.7028, 0.4948], ["C", "2i", 0.367, 0.8106, 0.4169], ["C", "2i", 0.4159, 0.7609, 0.2899], ["O", "2i", 0.0043, 0.8869, 0.8376], ["O", "2i", 0.027, 0.2587, 0.8956], ["O", "2i", 0.2425, 0.2954, 0.1248], ["O", "2i", 0.3108, 0.6501, 0.2567], ["O", "2i", 0.344, 0.8913, 0.9839], ["O", "2i", 0.3594, 0.5006, 0.9212], ["O", "2i", 0.4417, 0.164, 0.774]], "relaxed_in": "r²SCAN+rVV10", "starting_structure": "a measured one from the Crystallography Open Database"}, "values": {"electron_mass_mₑ": 45, "electron_masses_by_direction_mₑ": {"at 16° from [110]": 24, "at 10° from [1−10]": 40, "normal to the ab plane": "over 50"}, "electron_density_of_states_mass_mₑ": 15, "effective_density_of_conduction_states_at_300_K_per_cm3": 1.5e+21, "conduction_bottom_at": "zone-boundary point k = (0, 0.5, 0)", "distance_to_the_next_conduction_band_of_its_spin_eV": 0.02, "distance_to_the_conduction_bottom_of_the_other_spin_eV": 0.01, "hole_mass_mₑ": 47, "hole_masses_by_direction_mₑ": {"at 19° from [110]": 24, "at 13° from [1−10]": 48, "normal to the ab plane": "over 50"}, "hole_density_of_states_mass_mₑ": 10, "effective_density_of_valence_states_at_300_K_per_cm3": 8.1e+20, "valence_top_at": "zone-boundary point k = (0, 0.5, 0)", "distance_to_the_next_valence_band_of_its_spin_eV": 0.01, "distance_to_the_valence_top_of_the_other_spin_eV": 0.09}, "ground_state": {"method": "r²SCAN+rVV10", "program": "dft", "energy_above_hull_meV_per_atom": 88, "magnetic_order": "ferrimagnetic", "kind_of_order_is_decided_in_this_method": false}, "notes_on_the_results": {"notes": ["Electrons, whose edge lies at the zone-boundary point k = (0, 0.5, 0): 23.8 mₑ at 16° from [110], 39.6 at 10° from [1−10] and 29000 normal to the ab plane, with a harmonic mean of 44.5. Their density-of-states mass, that of one band with both spins which would hold as many carriers as all their valleys do, is 15.4 mₑ. At the edge's own wavevector, the next band of its spin lies 0.04 eV higher. Among the states within 0.1 eV of the edge, that vertical distance falls to about 0.02 eV. The other spin's edge lies about 0.01 eV higher.", "Holes, whose edge lies at the zone-boundary point k = (0, 0.5, 0): 23.6 mₑ at 19° from [110], 48.5 at 13° from [1−10] and 6500 normal to the ab plane, with a harmonic mean of 47.4. Their density-of-states mass, that of one band with both spins which would hold as many carriers as all their valleys do, is 10.2 mₑ. At the edge's own wavevector, the next band of its spin lies 0.09 eV lower. Among the states within 0.1 eV of the edge, that vertical distance falls to about 0.01 eV. The other spin's edge lies about 0.09 eV lower.", "The gap of these bands, 1.59 eV, is well under HSE06's, 4.66, but HSE06 can overstate the gaps of such compounds, so either may be the nearer.", "The remaining notes are on the crystal's structure and ground state.", "The magnetic order is undecided, since the lowest states are too close to rank with confidence."]}, "run_times": {"this_property": ["r²SCAN+rVV10 single point with band energies, 5 runs (53 atoms, 100 k-points, spin-polarised): from 74 s (bands at 1 k-point) to 2.5 min (bands at 320 k-points) on 16 vCPUs (AMD EPYC), summing to 9.1 min.", "BoltzTraP2, band interpolation and Boltzmann transport (53 atoms, 15 bands, 101 irreducible k-points): 9 s on 4 vCPUs (Intel Xeon).", "Together these used 2.4 vCPU-hours."]}}